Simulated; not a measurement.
{"formula": "Ca5Al2P6", "space_group": "Pbam", "property": "orbital make-up of the electronic states", "method": {"name": "r²SCAN, with Löwdin's projections of the states", "program": "our DFT code", "known_error": "In our tests on 61 crystals, our DFT code and VASP agreed within 0.05 eV on a centre and 1 point on a share nine times in ten, but another choice of orbitals often changes a share by 10 to 60% of itself, and typically moves a centre by 0.1 eV, or by 0.3 for an early metal's d and 0.7 for a metal's p."}, "notes": ["Our DFT code projects the states on free atoms' orbitals, made orthogonal by Löwdin's method, and our own script averages over energy, so counts and shares are approximate.", "A shell's centre is the mean energy of the middle 80% of its filled states, over all its element's atoms, and its marks are the means around their 10% and 90% points. Its count includes its share of the bonds, so a formally empty shell has one too.", "Energies are from the valence-band top, and states are counted down to −17 eV. A shell may have gaps between its marks, so its centre is a mean and needn't be a level. Weight in a distant band can pull a mark far out, and the centre too.", "The shares of the highest filled and the lowest empty state are means over any states that are degenerate with them. Those within 0.3 eV can differ, since a flatter band nearby can outweigh that state.", "The rest of the states lies in shells that aren't named, such as most elements' outer s, or in no orbital, as between the atoms. Most metals' empty p shells aren't projected on, so their neighbours' counts and shares take in part of that weight.", "The empty d shell of Ca is projected on for the shares, and not for the counts.", "The d shell of Ca is wide enough to take in part of the neighbours' states, so its weight in the filled states can be too high."], "values": {"filled_shells": {"Al 3p": {"electrons_per_atom": 2.0, "centre_eV": null, "lower_mark_eV": null, "upper_mark_eV": -2.1}, "P 3p": {"electrons_per_atom": 4.5, "centre_eV": -2.43, "lower_mark_eV": -4.7, "upper_mark_eV": -1.0}}, "shares_within_0.3_eV_of_the_valence_band_top_percent": {"P 3p": 81, "Ca 3d": 16, "the rest": 3}, "shares_within_0.3_eV_of_the_conduction_band_bottom_percent": {"Ca 3d": 45, "P 3p": 26, "Al 3p": 9, "the rest": 20}, "shares_of_the_highest_filled_state_percent": {"P 3p": 85, "Ca 3d": 13, "the rest": 2}, "shares_of_the_lowest_empty_state_percent": {"Ca 3d": 47, "P 3p": 21, "Al 3p": 9, "the rest": 22}}, "structure": {"cell": {"a": 11.111, "b": 12.765, "c": 4.026}, "sites": [["Ca", "2a", 0, 0, 0], ["Ca", "4g", 0.0891, 0.2536, 0], ["Ca", "4g", 0.1782, 0.5101, 0], ["Al", "4h", 0.1707, 0.7115, 0.5], ["P", "4g", 0.1592, 0.8134, 0], ["P", "4h", 0.0139, 0.4121, 0.5], ["P", "4h", 0.1594, 0.1008, 0.5]], "relaxed_in": "r²SCAN", "starting_structure": "a calculated one from the Alexandria database"}, "ground_state": {"method": "r²SCAN", "program": "our DFT code", "energy_above_hull_meV_per_atom": 12, "magnetic_order": "none"}, "notes_on_the_results": {"notes": ["Part of Al 3p lies far down, among the s bands, which pull its lower mark down to −10.2 eV, and can pull its centre too, which comes out at −5.18 eV, so neither is given as a value.", "The remaining notes are on the crystal's structure and ground state.", "At its size, the gap in r²SCAN is typically 20 to 40% too narrow, by our tests, and can be under half the real one."]}, "run_times": {"this_property": ["Our DFT code, r²SCAN single point with density of states, 2 runs (26 atoms, 63 k-points, 350-point k-mesh for the density of states): 53 to 57 s each on 16 vCPUs (AMD EPYC).", "Of these, the runs added for the analysis of the shells (methods run: r²SCAN) used 15 vCPU-minutes.", "Of these, the runs added for the analysis of the band edges (methods run: r²SCAN) used 14 vCPU-minutes.", "A calculation may also rest on runs that weren't added for it."]}}